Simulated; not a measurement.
{"formula": "Ba3GdTiS6", "space_group": "R-3c", "property": "refractive index and optical absorption", "method": {"name": "r²SCAN+rVV10 by independent particles, moved to HSE06's gap, without excitons, local fields, phonons or spin–orbit coupling", "program": "dft", "known_error": "We have no test on magnets, and in our tests on 54 other crystals with direct gaps over 1.2 eV, it missed the refractive index measured below the gap by 3% on average."}, "notes": ["HSE06 can hold up moments and open a false gap in a compound that is really a metal, as many with one d electron or a mixed valence are.", "The onsets share the error of HSE06's gap. In our tests on 44 magnetic insulators of 3d metals, HSE06 missed the measured gap, mostly an edge of absorption, by 0.7 eV on average, and was usually too wide.", "Coordinates of k are in the reciprocal axes of the conventional cell.", "The remaining notes are on the crystal's structure and ground state.", "Without a U, the gap in r²SCAN+rVV10 of a compound with moments on an open d shell can be several times too narrow.", "r²SCAN+rVV10 can choose the wrong magnetic order, or give one to a crystal that really has none."], "caution": "Some of these results are doubtful; see the notes after them.", "values": {"refractive_index_at_long_wavelengths": 2.35, "electronic_permittivity": 5.53, "refractive_index_at_589_nm": 2.69, "refractive_index_at_589_nm_by_polarisation": {"across c": 2.52, "along c": 3.01}, "birefringence_at_long_wavelengths": 0.216, "birefringence_at_589_nm": 0.49, "abbe_number": null, "onset_of_direct_absorption_at_1_per_μm_eV": 2.11, "onset_above_band_gap_eV": 0.12, "onset_of_direct_absorption_at_10_per_μm_eV": 2.81, "direct_absorption_at_589_nm_per_μm": 0, "efficiency_of_an_ideal_solar_cell_0.5_μm_thick_by_direct_absorption_percent": 15.8}, "structure": {"cell": {"a": 12.049, "c": 13.559}, "sites": [["Ba", "18e", 0.3747, 0, 0.25], ["Gd", "6a", 0, 0, 0.25], ["Ti", "6b", 0, 0, 0], ["S", "36f", 0.0248, 0.1787, 0.3889]], "relaxed_in": "r²SCAN+rVV10", "starting_structure": "a guess, made by putting other elements into another crystal's structure, and relaxing or resizing it with learned potentials"}, "ground_state": {"method": "r²SCAN+rVV10", "program": "dft", "energy_above_hull_meV_per_atom": 0, "magnetic_order": "antiferromagnetic", "kind_of_order_is_decided_in_this_method": false}, "notes_on_the_results": {"notes": ["Every transition is moved up by 1.42 eV, which makes the least direct gap 2.11 eV, as in HSE06. The band gap in HSE06 is 1.99 eV, and without phonons nothing is absorbed between the two.", "The transition across r²SCAN+rVV10's least direct gap, at a point near k = (0.04, 0.04, 0.27), is forbidden or nearly so: its Kane energy 2|p|²/m is under 0.01 eV. The first transition at that point whose mean Kane energy is 1 eV or more lies 2.04 eV higher.", "Up to 9 eV, the mean ε₂, smoothed by 0.1 eV, has 5 peaks, of which the lowest in energy and the most prominent are 0.68 at 2.2 eV, 2.9 at 2.9 eV, 7.2 at 5.9 eV and 8.3 at 7.8 eV.", "The mean index rises by 0.1494 from 656 to 486 nm, for an Abbe number of 11.4, which doesn't count, since the crystal absorbs at or near those wavelengths.", "Sunlight (AM1.5G) offers 14.8 mA/cm² above the band gap of 1.99 eV, of which a film 500 nm thick on a mirror, with no reflection at its front, absorbs 10.2 by direct transitions. With only the radiative loss of a perfect absorber with that gap, a film's efficiency would be 15.8%. That is as uncertain as the absorption near the edge.", "The shift exceeds the gap that it corrects, so the strength of the absorption near the edge is uncertain. Where that absorption is strong, the index is uncertain too, even at long wavelengths. In a magnet one shift for all transitions is crude, and those within an ion's own shell, which colour many such crystals, are missing. Its magnetic order, with its orbitals, has less symmetry than the given structure, and so adds to any difference between polarisations. Domains, or warmth, would average that part out. r²SCAN+rVV10 misplaces the f levels of Gd, so the transitions from or to them are unreliable.", "The remaining notes are on the crystal's structure and ground state.", "The magnetic order is undecided, since the lowest states are too close to rank with confidence."]}, "run_times": {"this_property": ["HSE06 single point with band energies (22 atoms, 3×3×3 k-mesh, bands at 5 k-points, spin-polarised): 3.0 min on 16 vCPUs (Intel Xeon).", "r²SCAN+rVV10 single point with independent-particle optics (22 atoms, 108 k-points, 263 bands, k·p interpolation between the k-points, spin-polarised): 4.4 min on 16 vCPUs (Intel Xeon).", "r²SCAN+rVV10 single point with independent-particle optics (22 atoms, 108 k-points, 1 k-point for the optics, 98 empty bands, spin-polarised): 2.6 min on 16 vCPUs (Intel Xeon).", "Together these used 2.7 vCPU-hours."]}}